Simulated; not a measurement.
{"material": "HfC on O-terminated diamond(001)", "family": "contacts to diamond", "design": {"semiconductor": "diamond", "face": "(001)", "contact": "HfC", "termination": "O"}, "name": "HfC on O-terminated diamond(001)", "semiconductor": "diamond", "semiconductor_face": "(001)", "contact": "HfC", "contact_structure": "rock salt", "contact_space_group": "Fm-3m", "spin": "none, so any magnetic order is left out", "terminating_element": "O", "segregated_element": null, "method": "Periodic cells of alternating semiconductor and contact, each with two interfaces and its own orientation of the contact, which takes the strain. The learned potential PET-MAD chose each cell's endings and arrangement. Our DFT code then relaxed all but the semiconductor's middle in r²SCAN (PAW, 480 eV). A barrier joins r²SCAN's Fermi level to the bulk's HSE06 band edges through the electrostatic potential in that middle, with spin–orbit coupling in the valence edge. It and the interface energy are means of the cell's two interfaces. The interface energy is against the bulk semiconductor and the strained contact, whose strain energy is the learned potential's, at the chemical potentials given, which are in the middle of any range that is left free, and against the pure element for any added atoms. That with no reservoir has each cell at the potentials that favour it least, of those that the two crystals allow. A relaxation has settled once its forces are under 0.12 eV/Å and the next step promises under 0.03 eV, or once they are under 0.35 eV/Å and two steps have gained under 0.03 eV.", "check_against_measurements": {"summary": "This method failed its comparison with measurements on such contacts. Against published hole barriers of 38 contacts on bare or terminated diamond, it was 0.62 eV off (root mean square), and 0.31 eV too high on average. The difference between two contacts or terminations was 0.66 eV off, which ties with the 0.67 eV of predicting none. Compounds and interface energies are unchecked. That comparison came before terminated faces were made to keep their order, and a rerun of most of those cases was no better. The calculated gap is 5.30 eV, against a measured 5.47 (as quoted by Baumann and Nemanich, Journal of Applied Physics 83, 2072, 1998). So these values are this method's, and aren't known to be a real contact's.", "properties": {}}, "notes": ["the interface energy includes the added atoms' binding, against their own gas or crystal, so it can be negative", "every interface is clean and at 0 K; the search lets the outer 3 to 4 Å of each crystal mix, which for a reactive metal can take up most or all of the contact, as that may be only 11 Å thick", "the search is short and can miss the lowest arrangement, and the barriers have no image lowering or band bending", "the k-mesh is shifted to leave out the zone's centre, so states at a band's very edge aren't sampled; a negative barrier means that the Fermi level lies in the band, and its size is rough", "VASP supplied the band edges' small steps from the k-mesh to the true extrema, and the spin–orbit shift", "each face has one terminating atom for each of its outer atoms, and the search favoured arrangements that keep that layer on it under the contact"], "electron_barrier_eV": 3.23, "hole_barrier_eV": 2.07, "hse06_band_gap_eV": 5.3, "interface_energy_J_per_m2": -0.6, "interface_energy_with_no_reservoir_J_per_m2": -0.6, "values_are": "means over the cells", "cells_without_a_result": 0, "barrier_standard_error_eV": 0.37, "barrier_standard_error_is": "from the 0.52 eV by which such a contact's cells usually scatter", "chemical_potentials_against_the_elements_eV": {"C": 0.0, "Hf": -2.28}, "cells": [{"contact_face": "(100)", "contact_strains_percent": [2.9, 2.9], "area_angstrom2": 57.1, "formula": "C181Hf30O18", "electron_barrier_eV": 2.94, "hole_barrier_eV": 2.35, "interface_energy_J_per_m2": -0.57, "rough_electron_barriers_at_the_semiconductors_upper_and_lower_faces_from_the_field_in_its_middle_eV": [3.11, 2.78], "k_mesh": [4, 4, 1], "largest_force_eV_per_angstrom": 0.233, "relaxation_settled": true, "thickest_mixed_layer_angstrom": 0.0, "contact_atoms": 58, "contact_atoms_over_3.6_angstrom_from_the_semiconductors": 41, "structure_from_the_learned_potential": {"lattice_angstrom": [[7.553, 0.0, 0.0], [0.0, 7.553, 0.0], [-2.397, -1.672, 31.91]], "species": ["Hf", "C", "C", "Hf", "C", "C", "Hf", "C", "Hf", "Hf", "C", "C", "C", "C", "Hf", "Hf", "Hf", "Hf", "Hf", "O", "O", "O", "O", "O", "O", "O", "O", "O", "C", "C", "C", "C", "C", "C", "C", "C", "C", "C", "C", "C", "C", "C", "C", "C", "C", "C", "C", "C", "C", "C", "C", "C", "C", "C", "C", "C", "C", "C", "C", "C", "C", "C", "C", "C", "C", "C", "C", "C", "C", "C", "C", "C", "C", "C", "C", "C", "C", "C", "C", "C", "C", "C", "C", "C", "C", "C", "C", "C", "C", "C", "C", "C", "C", "C", "C", "C", "C", "C", "C", "C", "C", "C", "C", "C", "C", "C", "C", "C", "C", "C", "C", "C", "C", "C", "C", "C", "C", "C", "C", "C", "C", "C", "C", "C", "C", "C", "C", "C", "C", "C", "C", "C", "C", "C", "C", "C", "C", "C", "C", "C", "C", "C", "C", "C", "C", "C", "C", "C", "C", "C", "C", "C", "C", "C", "C", "C", "C", "C", "C", "C", "C", "C", "C", "C", "C", "C", "C", "C", "C", "C", "C", "C", "C", "C", "C", "C", "C", "C", "C", "C", "C", "O", "O", "O", "O", "O", "O", "O", "O", "O", "Hf", "Hf", "Hf", "Hf", "Hf", "C", "C", "C", "C", "C", "Hf", "C", "Hf", "C", "Hf", "Hf", "C", "C", "Hf", "Hf", "Hf", "Hf", "Hf", "Hf", "C", "C", "C", "C", "C", "Hf", "Hf", "Hf", "Hf", "Hf", "C", "C", "C", "C", "C"], "cartesian_positions_angstrom": [[6.678, 0.667, -12.655], [2.928, 4.441, -12.547], [5.944, 6.009, -12.486], [3.723, 6.7, -12.551], [4.452, 1.405, -12.481], [1.332, 7.486, -12.487], [0.641, 5.264, -12.549], [7.447, 2.912, -12.486], [5.178, 3.667, -12.534], [2.118, 2.179, -12.507], [3.6, 6.672, -10.412], [5.273, 3.573, -10.378], [0.659, 5.189, -10.378], [2.172, 2.175, -10.311], [7.517, 3.173, -10.195], [4.21, 1.468, -10.113], [3.001, 4.497, -10.093], [1.52, 7.315, -10.105], [5.824, 5.849, -9.96], [5.148, 0.062, -8.521], [0.094, 7.533, -8.469], [4.699, 4.995, -8.449], [2.544, 0.077, -8.215], [7.046, 4.985, -8.202], [2.252, 4.968, -8.211], [6.669, 2.513, -8.047], [4.078, 2.476, -8.011], [1.405, 2.505, -7.81], [5.484, 0.02, -7.195], [7.196, 7.543, -7.18], [4.513, 5.046, -7.122], [7.535, 2.501, -7.078], [4.927, 2.517, -7.066], [7.452, 5.029, -7.067], [2.548, 0.01, -7.016], [2.861, 5.027, -7.024], [2.362, 2.528, -6.954], [5.022, 6.304, -6.302], [7.523, 6.295, -6.277], [4.987, 3.782, -6.266], [5.112, 1.259, -6.28], [7.537, 1.24, -6.249], [0.017, 3.777, -6.239], [2.555, 6.297, -6.21], [2.546, 1.263, -6.196], [2.562, 3.777, -6.168], [1.252, 6.303, -5.361], [6.271, 3.784, -5.365], [6.273, 6.256, -5.353], [3.809, 1.256, -5.344], [1.245, 1.241, -5.337], [6.304, 1.279, -5.337], [3.796, 6.35, -5.321], [1.255, 3.786, -5.327], [3.784, 3.746, -5.29], [6.287, 7.552, -4.461], [1.251, 2.514, -4.448], [1.258, 7.552, -4.452], [6.286, 5.026, -4.456], [6.29, 2.522, -4.453], [1.252, 5.045, -4.457], [3.792, 5.043, -4.44], [3.791, 0.016, -4.438], [3.794, 2.508, -4.43], [0.0, 0.0, -3.561], [0.0, 2.518, -3.561], [0.0, 5.036, -3.561], [2.518, 0.0, -3.561], [2.518, 2.518, -3.561], [2.518, 5.036, -3.561], [5.036, 0.0, -3.561], [5.036, 2.518, -3.561], [5.036, 5.036, -3.561], [0.0, 1.259, -2.67], [0.0, 3.777, -2.67], [0.0, 6.294, -2.67], [2.518, 1.259, -2.67], [2.518, 3.777, -2.67], [2.518, 6.294, -2.67], [5.036, 1.259, -2.67], [5.036, 3.777, -2.67], [5.036, 6.294, -2.67], [1.259, 6.294, -1.78], [1.259, 1.259, -1.78], [1.259, 3.777, -1.78], [3.777, 6.294, -1.78], [3.777, 1.259, -1.78], [3.777, 3.777, -1.78], [6.294, 6.294, -1.78], [6.294, 1.259, -1.78], [6.294, 3.777, -1.78], [1.259, 7.553, -0.89], [1.259, 2.518, -0.89], [1.259, 5.036, -0.89], [3.777, 7.553, -0.89], [3.777, 2.518, -0.89], [3.777, 5.036, -0.89], [6.294, 7.553, -0.89], [6.294, 2.518, -0.89], [6.294, 5.036, -0.89], [2.518, 5.036, 0.0], [2.518, 0.0, 0.0], [2.518, 2.518, 0.0], [5.036, 5.036, 0.0], [5.036, 0.0, 0.0], [5.036, 2.518, 0.0], [7.553, 5.036, 0.0], [7.553, 0.0, 0.0], [7.553, 2.518, 0.0], [2.518, 6.294, 0.89], [2.518, 1.259, 0.89], [2.518, 3.777, 0.89], [5.036, 6.294, 0.89], [5.036, 1.259, 0.89], [5.036, 3.777, 0.89], [7.553, 6.294, 0.89], [7.553, 1.259, 0.89], [7.553, 3.777, 0.89], [3.777, 3.777, 1.78], [3.777, 6.294, 1.78], [3.777, 1.259, 1.78], [6.294, 3.777, 1.78], [6.294, 6.294, 1.78], [6.294, 1.259, 1.78], [1.259, 3.777, 1.78], [1.259, 6.294, 1.78], [1.259, 1.259, 1.78], [3.777, 5.036, 2.67], [3.777, 7.553, 2.67], [3.777, 2.518, 2.67], [6.294, 5.036, 2.67], [6.294, 7.553, 2.67], [6.294, 2.518, 2.67], [1.259, 5.036, 2.67], [1.259, 7.553, 2.67], [1.259, 2.518, 2.67], [5.036, 2.518, 3.561], [5.036, 5.036, 3.561], [5.036, 0.0, 3.561], [7.553, 2.518, 3.561], [7.553, 5.036, 3.561], [7.553, 0.0, 3.561], [2.518, 2.518, 3.561], [2.518, 5.036, 3.561], [2.518, 0.0, 3.561], [5.034, 1.259, 4.42], [7.548, 1.258, 4.418], [2.517, 1.262, 4.421], [2.514, 6.295, 4.464], [-0.002, 6.294, 4.465], [5.042, 3.775, 4.458], [2.517, 3.776, 4.462], [-0.007, 3.773, 4.461], [5.031, 6.297, 4.459], [1.254, 1.264, 5.285], [3.769, 1.272, 5.282], [6.298, 1.25, 5.285], [6.272, 6.306, 5.356], [3.798, 3.768, 5.346], [6.291, 3.757, 5.374], [1.27, 6.291, 5.362], [3.776, 6.312, 5.369], [1.242, 3.784, 5.354], [3.802, 2.476, 6.207], [6.269, 0.049, 6.213], [1.266, 0.017, 6.208], [1.25, 2.512, 6.207], [3.774, 0.052, 6.252], [6.3, 2.471, 6.264], [6.3, 5.039, 6.267], [3.766, 5.032, 6.262], [1.261, 5.036, 6.281], [2.518, 0.227, 6.989], [7.56, 2.296, 6.991], [7.538, 7.536, 7.009], [2.532, 2.528, 7.006], [5.031, 5.034, 7.047], [5.013, 0.418, 7.15], [5.054, 2.105, 7.152], [7.543, 5.115, 7.184], [2.53, 4.96, 7.189], [7.51, 6.468, 7.854], [7.541, 1.231, 7.843], [2.533, 1.288, 7.852], [2.558, 3.596, 7.853], [2.515, 5.829, 8.199], [0.013, 4.253, 8.202], [5.038, 5.037, 8.264], [4.964, -0.004, 8.435], [5.112, 2.526, 8.438], [5.934, 3.756, 9.968], [4.156, 6.337, 9.98], [1.264, 5.049, 10.16], [2.585, 2.144, 10.216], [7.498, 0.401, 10.223], [0.539, 2.729, 10.297], [1.988, 7.357, 10.299], [6.588, 5.826, 10.347], [3.488, 4.268, 10.347], [4.293, 6.598, 12.43], [0.439, 2.79, 12.509], [5.792, 3.49, 12.426], [2.092, 7.301, 12.51], [2.816, 2.012, 12.449], [6.526, 5.822, 12.509], [3.557, 4.266, 12.508], [7.269, 0.524, 12.452], [1.265, 5.044, 12.482], [5.042, 1.269, 12.62], [4.285, 6.538, 14.805], [1.268, 5.044, 14.766], [5.804, 3.558, 14.796], [2.747, 2.03, 14.79], [7.334, 0.508, 14.79], [0.515, 2.771, 14.789], [5.044, 1.266, 14.776], [2.019, 7.317, 14.797], [6.544, 5.796, 14.801], [3.539, 4.295, 14.801], [1.998, 7.318, 17.092], [6.588, 5.806, 17.089], [3.524, 4.265, 17.083], [0.506, 2.779, 17.103], [5.052, 1.291, 17.086], [5.796, 3.524, 17.07], [2.791, 2.023, 17.075], [7.314, 0.501, 17.079], [4.285, 6.558, 17.096], [1.261, 5.047, 17.07]]}, "structure_relaxed_in_r2scan": {"lattice_angstrom": [[7.553, 0.0, 0.0], [0.0, 7.553, 0.0], [-2.499, -1.634, 31.896]], "species": ["Hf", "C", "C", "Hf", "C", "C", "Hf", "C", "Hf", "Hf", "C", "C", "C", "C", "Hf", "Hf", "Hf", "Hf", "Hf", "O", "O", "O", "O", "O", "O", "O", "O", "O", "C", "C", "C", "C", "C", "C", "C", "C", "C", "C", "C", "C", "C", "C", "C", "C", "C", "C", "C", "C", "C", "C", "C", "C", "C", "C", "C", "C", "C", "C", "C", "C", "C", "C", "C", "C", "C", "C", "C", "C", "C", "C", "C", "C", "C", "C", "C", "C", "C", "C", "C", "C", "C", "C", "C", "C", "C", "C", "C", "C", "C", "C", "C", "C", "C", "C", "C", "C", "C", "C", "C", "C", "C", "C", "C", "C", "C", "C", "C", "C", "C", "C", "C", "C", "C", "C", "C", "C", "C", "C", "C", "C", "C", "C", "C", "C", "C", "C", "C", "C", "C", "C", "C", "C", "C", "C", "C", "C", "C", "C", "C", "C", "C", "C", "C", "C", "C", "C", "C", "C", "C", "C", "C", "C", "C", "C", "C", "C", "C", "C", "C", "C", "C", "C", "C", "C", "C", "C", "C", "C", "C", "C", "C", "C", "C", "C", "C", "C", "C", "C", "C", "C", "C", "O", "O", "O", "O", "O", "O", "O", "O", "O", "Hf", "Hf", "Hf", "Hf", "Hf", "C", "C", "C", "C", "C", "Hf", "C", "Hf", "C", "Hf", "Hf", "C", "C", "Hf", "Hf", "Hf", "Hf", "Hf", "Hf", "C", "C", "C", "C", "C", "Hf", "Hf", "Hf", "Hf", "Hf", "C", "C", "C", "C", "C"], "cartesian_positions_angstrom": [[6.779, 0.61, -12.69], [3.045, 4.388, -12.576], [6.036, 5.954, -12.506], [3.823, 6.628, -12.558], [4.559, 1.351, -12.503], [1.412, 7.418, -12.53], [0.733, 5.219, -12.578], [7.557, 2.847, -12.518], [5.253, 3.596, -12.559], [2.211, 2.141, -12.552], [3.613, 6.626, -10.439], [5.378, 3.563, -10.393], [0.721, 5.076, -10.422], [2.299, 2.082, -10.368], [7.638, 3.08, -10.303], [4.309, 1.396, -10.18], [3.098, 4.452, -10.105], [1.606, 7.296, -10.155], [5.974, 5.714, -9.99], [5.069, 0.099, -8.488], [0.012, 7.541, -8.504], [4.729, 4.998, -8.445], [2.434, 0.041, -8.219], [7.083, 4.944, -8.218], [2.29, 4.96, -8.245], [6.321, 2.522, -7.883], [3.796, 2.485, -7.929], [1.215, 2.516, -7.869], [5.429, 0.028, -7.192], [7.175, 7.546, -7.201], [4.536, 5.052, -7.127], [7.544, 2.513, -7.037], [5.054, 2.529, -7.068], [7.452, 5.019, -7.062], [2.524, -0.002, -7.022], [2.861, 5.028, -7.042], [2.509, 2.518, -7.075], [5.016, 6.307, -6.299], [7.512, 6.296, -6.289], [4.987, 3.787, -6.248], [5.082, 1.26, -6.254], [7.521, 1.242, -6.246], [0.003, 3.775, -6.213], [2.55, 6.294, -6.215], [2.528, 1.262, -6.22], [2.552, 3.769, -6.199], [1.246, 6.298, -5.37], [6.269, 3.792, -5.342], [6.267, 6.261, -5.359], [3.797, 1.255, -5.342], [1.246, 1.241, -5.348], [6.296, 1.27, -5.32], [3.791, 6.343, -5.324], [1.268, 3.783, -5.337], [3.782, 3.741, -5.3], [6.287, 7.544, -4.456], [1.255, 2.513, -4.453], [1.254, 7.548, -4.457], [6.288, 5.035, -4.453], [6.291, 2.521, -4.446], [1.254, 5.04, -4.46], [3.787, 5.039, -4.447], [3.785, 0.01, -4.44], [3.788, 2.508, -4.433], [0.0, 0.0, -3.561], [0.0, 2.518, -3.561], [0.0, 5.036, -3.561], [2.518, 0.0, -3.561], [2.518, 2.518, -3.561], [2.518, 5.036, -3.561], [5.036, 0.0, -3.561], [5.036, 2.518, -3.561], [5.036, 5.036, -3.561], [0.0, 1.259, -2.67], [0.0, 3.777, -2.67], [0.0, 6.294, -2.67], [2.518, 1.259, -2.67], [2.518, 3.777, -2.67], [2.518, 6.294, -2.67], [5.036, 1.259, -2.67], [5.036, 3.777, -2.67], [5.036, 6.294, -2.67], [1.259, 6.294, -1.78], [1.259, 1.259, -1.78], [1.259, 3.777, -1.78], [3.777, 6.294, -1.78], [3.777, 1.259, -1.78], [3.777, 3.777, -1.78], [6.294, 6.294, -1.78], [6.294, 1.259, -1.78], [6.294, 3.777, -1.78], [1.259, 7.553, -0.89], [1.259, 2.518, -0.89], [1.259, 5.036, -0.89], [3.777, 7.553, -0.89], [3.777, 2.518, -0.89], [3.777, 5.036, -0.89], [6.294, 7.553, -0.89], [6.294, 2.518, -0.89], [6.294, 5.036, -0.89], [2.518, 5.036, 0.0], [2.518, 0.0, 0.0], [2.518, 2.518, 0.0], [5.036, 5.036, 0.0], [5.036, 0.0, 0.0], [5.036, 2.518, 0.0], [7.553, 5.036, 0.0], [7.553, 0.0, 0.0], [7.553, 2.518, 0.0], [2.518, 6.294, 0.89], [2.518, 1.259, 0.89], [2.518, 3.777, 0.89], [5.036, 6.294, 0.89], [5.036, 1.259, 0.89], [5.036, 3.777, 0.89], [7.553, 6.294, 0.89], [7.553, 1.259, 0.89], [7.553, 3.777, 0.89], [3.777, 3.777, 1.78], [3.777, 6.294, 1.78], [3.777, 1.259, 1.78], [6.294, 3.777, 1.78], [6.294, 6.294, 1.78], [6.294, 1.259, 1.78], [1.259, 3.777, 1.78], [1.259, 6.294, 1.78], [1.259, 1.259, 1.78], [3.777, 5.036, 2.67], [3.777, 7.553, 2.67], [3.777, 2.518, 2.67], [6.294, 5.036, 2.67], [6.294, 7.553, 2.67], [6.294, 2.518, 2.67], [1.259, 5.036, 2.67], [1.259, 7.553, 2.67], [1.259, 2.518, 2.67], [5.036, 2.518, 3.561], [5.036, 5.036, 3.561], [5.036, 0.0, 3.561], [7.553, 2.518, 3.561], [7.553, 5.036, 3.561], [7.553, 0.0, 3.561], [2.518, 2.518, 3.561], [2.518, 5.036, 3.561], [2.518, 0.0, 3.561], [5.037, 1.259, 4.421], [7.554, 1.26, 4.418], [2.519, 1.257, 4.418], [2.521, 6.294, 4.467], [0.001, 6.292, 4.469], [5.044, 3.778, 4.464], [2.518, 3.779, 4.469], [-0.002, 3.778, 4.468], [5.027, 6.293, 4.464], [1.259, 1.259, 5.284], [3.771, 1.266, 5.282], [6.301, 1.25, 5.282], [6.272, 6.3, 5.355], [3.8, 3.769, 5.356], [6.3, 3.757, 5.378], [1.279, 6.29, 5.37], [3.772, 6.313, 5.378], [1.24, 3.78, 5.37], [3.802, 2.474, 6.205], [6.271, 0.042, 6.204], [1.277, 0.028, 6.205], [1.243, 2.489, 6.207], [3.765, 0.062, 6.25], [6.308, 2.455, 6.251], [6.3, 5.032, 6.277], [3.776, 5.04, 6.277], [1.259, 5.035, 6.309], [2.513, 0.191, 7.03], [7.56, 2.327, 7.032], [7.541, 7.57, 7.006], [2.533, 2.503, 7.008], [5.038, 5.034, 7.056], [5.017, 0.404, 7.134], [5.056, 2.107, 7.135], [7.538, 5.145, 7.223], [2.536, 4.922, 7.22], [7.51, 6.484, 7.843], [7.536, 1.177, 7.849], [2.538, 1.34, 7.847], [2.563, 3.589, 7.845], [2.51, 5.746, 8.284], [0.011, 4.321, 8.286], [5.036, 5.025, 8.279], [4.976, -0.008, 8.42], [5.097, 2.513, 8.422], [5.945, 3.764, 9.922], [4.127, 6.3, 9.925], [1.264, 5.019, 10.116], [2.609, 2.09, 10.159], [7.476, 0.402, 10.152], [0.589, 2.711, 10.272], [1.949, 7.362, 10.27], [6.59, 5.804, 10.332], [3.487, 4.261, 10.335], [4.283, 6.583, 12.391], [0.433, 2.767, 12.453], [5.796, 3.466, 12.393], [2.095, 7.272, 12.453], [2.836, 1.992, 12.419], [6.547, 5.828, 12.464], [3.538, 4.223, 12.461], [7.248, 0.504, 12.416], [1.262, 5.031, 12.463], [5.038, 1.244, 12.585], [4.292, 6.505, 14.757], [1.266, 5.016, 14.717], [5.794, 3.545, 14.75], [2.732, 1.99, 14.747], [7.337, 0.505, 14.75], [0.532, 2.747, 14.747], [5.046, 1.24, 14.726], [2.01, 7.311, 14.759], [6.527, 5.759, 14.764], [3.54, 4.298, 14.77], [1.988, 7.274, 17.043], [6.594, 5.796, 17.05], [3.524, 4.236, 17.04], [0.498, 2.763, 17.072], [5.031, 1.281, 17.036], [5.79, 3.479, 17.022], [2.806, 2.017, 17.034], [7.321, 0.47, 17.031], [4.275, 6.539, 17.06], [1.24, 5.036, 17.035]]}}, {"contact_face": "(100)", "contact_strains_percent": [-2.9, -2.9], "area_angstrom2": 50.7, "formula": "C182Hf30O16", "electron_barrier_eV": 3.52, "hole_barrier_eV": 1.78, "interface_energy_J_per_m2": -0.64, "k_mesh": [4, 4, 1], "largest_force_eV_per_angstrom": 0.254, "relaxation_settled": true, "thickest_mixed_layer_angstrom": 0.0, "contact_atoms": 60, "contact_atoms_over_3.6_angstrom_from_the_semiconductors": 44, "structure_from_the_learned_potential": {"lattice_angstrom": [[5.035, 5.035, 0.0], [-5.035, 5.035, 0.0], [-1.321, 3.564, 34.464]], "species": ["C", "C", "C", "C", "C", "Hf", "Hf", "Hf", "Hf", "Hf", "C", "C", "C", "C", "Hf", "C", "Hf", "Hf", "Hf", "Hf", "O", "O", "O", "O", "O", "O", "O", "O", "C", "C", "C", "C", "C", "C", "C", "C", "C", "C", "C", "C", "C", "C", "C", "C", "C", "C", "C", "C", "C", "C", "C", "C", "C", "C", "C", "C", "C", "C", "C", "C", "C", "C", "C", "C", "C", "C", "C", "C", "C", "C", "C", "C", "C", "C", "C", "C", "C", "C", "C", "C", "C", "C", "C", "C", "C", "C", "C", "C", "C", "C", "C", "C", "C", "C", "C", "C", "C", "C", "C", "C", "C", "C", "C", "C", "C", "C", "C", "C", "C", "C", "C", "C", "C", "C", "C", "C", "C", "C", "C", "C", "C", "C", "C", "C", "C", "C", "C", "C", "C", "C", "C", "C", "C", "C", "C", "C", "C", "C", "C", "C", "C", "C", "C", "C", "C", "C", "C", "C", "C", "C", "C", "C", "C", "C", "C", "C", "C", "C", "C", "C", "C", "C", "C", "C", "C", "C", "C", "C", "C", "C", "C", "C", "C", "C", "C", "C", "C", "C", "C", "C", "O", "O", "O", "O", "O", "O", "O", "O", "Hf", "Hf", "Hf", "Hf", "C", "Hf", "C", "C", "C", "C", "Hf", "Hf", "Hf", "Hf", "Hf", "C", "C", "C", "C", "C", "C", "C", "C", "C", "C", "Hf", "Hf", "Hf", "Hf", "Hf", "C", "C", "C", "C", "C", "Hf", "Hf", "Hf", "Hf", "Hf"], "cartesian_positions_angstrom": [[3.956, 4.66, -12.86], [0.932, 5.674, -12.858], [-2.084, 6.683, -12.858], [-3.105, 3.654, -12.822], [-0.079, 2.654, -12.816], [-1.083, 4.691, -12.802], [-4.104, 5.656, -12.797], [1.967, 3.67, -12.766], [2.925, 6.658, -12.75], [-0.086, 7.685, -12.678], [-1.083, 4.659, -10.645], [-4.111, 5.714, -10.633], [1.943, 3.608, -10.584], [2.952, 6.728, -10.544], [-0.065, 2.658, -10.497], [-0.068, 7.681, -10.466], [-3.094, 3.724, -10.244], [-2.083, 6.646, -10.116], [0.954, 5.602, -10.068], [3.936, 4.697, -10.018], [-2.612, 4.965, -8.451], [2.398, 5.139, -8.438], [-0.049, 5.106, -8.326], [4.893, 4.964, -8.278], [-1.707, 7.541, -8.145], [1.03, 2.516, -7.927], [1.229, 7.563, -7.876], [-1.279, 2.522, -7.836], [2.417, 2.512, -7.181], [-2.957, 5.023, -7.151], [2.095, 5.053, -7.125], [0.406, 5.057, -7.084], [-4.68, 5.018, -7.07], [-0.029, 2.52, -7.04], [-2.408, 2.515, -7.02], [0.25, 7.56, -6.986], [2.455, 3.776, -6.288], [-2.59, 6.285, -6.29], [0.041, 6.3, -6.239], [0.032, 8.808, -6.224], [-2.556, 3.788, -6.236], [2.488, 6.285, -6.224], [0.028, 3.799, -6.21], [0.022, 1.245, -6.201], [3.762, 3.781, -5.397], [-1.271, 6.281, -5.401], [-1.261, 3.812, -5.366], [3.776, 6.26, -5.355], [1.263, 3.76, -5.31], [1.26, 1.277, -5.308], [1.272, 8.783, -5.289], [1.277, 6.32, -5.287], [-1.27, 7.553, -4.489], [-1.262, 5.039, -4.466], [3.77, 5.026, -4.464], [-1.262, 2.518, -4.464], [-3.775, 5.033, -4.436], [1.259, 5.036, -4.433], [1.264, 2.52, -4.426], [1.264, 7.55, -4.41], [0.0, 0.0, -3.561], [0.0, 2.518, -3.561], [-2.518, 2.518, -3.561], [-2.518, 5.036, -3.561], [2.518, 2.518, -3.561], [2.518, 5.036, -3.561], [0.0, 5.036, -3.561], [0.0, 7.553, -3.561], [0.0, 1.259, -2.67], [0.0, 3.777, -2.67], [-2.518, 3.777, -2.67], [-2.518, 6.294, -2.67], [2.518, 3.777, -2.67], [2.518, 6.294, -2.67], [0.0, 6.294, -2.67], [0.0, 8.812, -2.67], [-3.777, 3.777, -1.78], [1.259, 1.259, -1.78], [-1.259, 1.259, -1.78], [-1.259, 3.777, -1.78], [-1.259, 6.294, -1.78], [3.777, 3.777, -1.78], [1.259, 3.777, -1.78], [1.259, 6.294, -1.78], [-3.777, 5.036, -0.89], [1.259, 2.518, -0.89], [-1.259, 2.518, -0.89], [-1.259, 5.036, -0.89], [-1.259, 7.553, -0.89], [3.777, 5.036, -0.89], [1.259, 5.036, -0.89], [1.259, 7.553, -0.89], [-2.518, 2.518, 0.0], [-2.518, 5.036, 0.0], [0.0, 0.0, 0.0], [0.0, 2.518, 0.0], [0.0, 5.036, 0.0], [0.0, 7.553, 0.0], [2.518, 2.518, 0.0], [2.518, 5.036, 0.0], [-2.518, 3.777, 0.89], [-2.518, 6.294, 0.89], [0.0, 1.259, 0.89], [0.0, 3.777, 0.89], [0.0, 6.294, 0.89], [0.0, 8.812, 0.89], [2.518, 3.777, 0.89], [2.518, 6.294, 0.89], [-1.259, 1.259, 1.78], [-1.259, 3.777, 1.78], [-3.777, 3.777, 1.78], [1.259, 1.259, 1.78], [1.259, 3.777, 1.78], [1.259, 6.294, 1.78], [-1.259, 6.294, 1.78], [3.777, 3.777, 1.78], [-1.259, 2.518, 2.67], [-1.259, 5.036, 2.67], [-3.777, 5.036, 2.67], [1.259, 2.518, 2.67], [1.259, 5.036, 2.67], [1.259, 7.553, 2.67], [-1.259, 7.553, 2.67], [3.777, 5.036, 2.67], [0.0, 0.0, 3.561], [0.0, 2.518, 3.561], [-2.518, 2.518, 3.561], [-2.518, 5.036, 3.561], [2.518, 2.518, 3.561], [2.518, 5.036, 3.561], [0.0, 5.036, 3.561], [0.0, 7.553, 3.561], [-2.515, 3.782, 4.448], [0.003, 8.82, 4.447], [2.514, 3.784, 4.446], [-0.006, 3.782, 4.448], [-2.518, 6.286, 4.45], [2.508, 6.287, 4.451], [-0.0, 1.253, 4.452], [-0.001, 6.287, 4.45], [3.775, 3.789, 5.328], [-3.77, 3.783, 5.338], [3.77, 6.29, 5.336], [1.25, 3.779, 5.337], [-1.26, 3.785, 5.345], [-3.771, 6.301, 5.342], [-1.259, 6.28, 5.341], [1.249, 6.283, 5.35], [-1.261, 7.558, 6.18], [-1.265, 2.521, 6.201], [1.252, 2.524, 6.22], [1.264, 7.555, 6.21], [-3.762, 5.036, 6.238], [3.774, 5.036, 6.244], [1.24, 5.022, 6.254], [-1.266, 5.024, 6.276], [-0.027, 7.57, 7.056], [2.543, 2.532, 7.06], [-0.028, 2.515, 7.085], [-2.498, 2.519, 7.09], [-4.999, 5.031, 7.13], [2.476, 5.034, 7.138], [-2.529, 5.02, 7.186], [0.0, 5.029, 7.189], [2.497, 6.318, 7.986], [0.009, 1.276, 7.976], [0.004, 8.78, 7.996], [-2.515, 6.333, 8.008], [2.498, 3.741, 8.002], [-0.002, 6.342, 8.018], [-2.516, 3.71, 8.071], [0.012, 3.702, 8.066], [-1.261, 6.548, 8.764], [3.771, 3.88, 8.788], [3.772, 6.27, 8.817], [1.27, 1.612, 8.848], [1.242, 6.702, 8.859], [1.237, 8.387, 8.901], [1.277, 3.334, 8.93], [-1.249, 3.676, 8.96], [3.767, 5.013, 9.603], [-1.265, 7.529, 9.655], [-1.253, 2.286, 9.711], [-1.243, 4.588, 9.92], [-3.697, 6.14, 10.053], [1.189, 6.249, 10.102], [1.16, 8.688, 10.216], [1.331, 3.684, 10.232], [-3.441, 5.198, 11.798], [0.689, 7.254, 11.845], [-0.353, 4.217, 11.893], [2.567, 3.203, 12.015], [-1.393, 6.23, 12.237], [3.63, 6.231, 12.263], [-0.442, 9.249, 12.313], [-2.356, 3.206, 12.356], [0.571, 2.186, 12.403], [1.63, 5.216, 12.416], [-1.397, 6.21, 14.452], [-0.37, 9.221, 14.524], [-2.417, 3.226, 14.54], [0.632, 2.192, 14.571], [1.598, 5.212, 14.576], [3.633, 6.217, 14.583], [2.632, 3.19, 14.585], [-0.396, 4.211, 14.618], [0.612, 7.227, 14.619], [-3.41, 5.215, 14.623], [-1.4, 6.219, 16.963], [-2.407, 3.195, 16.953], [1.623, 5.208, 16.951], [0.615, 2.19, 16.955], [-0.394, 9.24, 16.947], [3.637, 6.218, 16.92], [2.638, 3.191, 16.927], [-3.406, 5.215, 16.932], [0.607, 7.227, 16.929], [-0.398, 4.21, 16.933], [-3.412, 5.211, 19.281], [0.613, 7.223, 19.274], [-0.391, 4.202, 19.277], [3.638, 6.216, 19.263], [2.628, 3.194, 19.273], [1.63, 5.218, 19.3], [0.611, 2.181, 19.308], [-0.39, 9.247, 19.303], [-1.399, 6.219, 19.315], [-2.403, 3.19, 19.304]]}, "structure_relaxed_in_r2scan": {"lattice_angstrom": [[5.035, 5.035, 0.0], [-5.035, 5.035, 0.0], [-1.259, 3.639, 34.376]], "species": ["C", "C", "C", "C", "C", "Hf", "Hf", "Hf", "Hf", "Hf", "C", "C", "C", "C", "Hf", "C", "Hf", "Hf", "Hf", "Hf", "O", "O", "O", "O", "O", "O", "O", "O", "C", "C", "C", "C", "C", "C", "C", "C", "C", "C", "C", "C", "C", "C", "C", "C", "C", "C", "C", "C", "C", "C", "C", "C", "C", "C", "C", "C", "C", "C", "C", "C", "C", "C", "C", "C", "C", "C", "C", "C", "C", "C", "C", "C", "C", "C", "C", "C", "C", "C", "C", "C", "C", "C", "C", "C", "C", "C", "C", "C", "C", "C", "C", "C", "C", "C", "C", "C", "C", "C", "C", "C", "C", "C", "C", "C", "C", "C", "C", "C", "C", "C", "C", "C", "C", "C", "C", "C", "C", "C", "C", "C", "C", "C", "C", "C", "C", "C", "C", "C", "C", "C", "C", "C", "C", "C", "C", "C", "C", "C", "C", "C", "C", "C", "C", "C", "C", "C", "C", "C", "C", "C", "C", "C", "C", "C", "C", "C", "C", "C", "C", "C", "C", "C", "C", "C", "C", "C", "C", "C", "C", "C", "C", "C", "C", "C", "C", "C", "C", "C", "C", "C", "O", "O", "O", "O", "O", "O", "O", "O", "Hf", "Hf", "Hf", "Hf", "C", "Hf", "C", "C", "C", "C", "Hf", "Hf", "Hf", "Hf", "Hf", "C", "C", "C", "C", "C", "C", "C", "C", "C", "C", "Hf", "Hf", "Hf", "Hf", "Hf", "C", "C", "C", "C", "C", "Hf", "Hf", "Hf", "Hf", "Hf"], "cartesian_positions_angstrom": [[3.951, 4.588, -12.834], [0.936, 5.601, -12.827], [-2.078, 6.608, -12.831], [-3.112, 3.589, -12.785], [-0.073, 2.579, -12.782], [-1.084, 4.614, -12.771], [-4.102, 5.587, -12.761], [1.963, 3.594, -12.737], [2.929, 6.59, -12.735], [-0.084, 7.61, -12.668], [-1.067, 4.572, -10.607], [-4.123, 5.651, -10.584], [1.951, 3.526, -10.536], [2.944, 6.667, -10.526], [-0.075, 2.587, -10.5], [-0.062, 7.616, -10.446], [-3.104, 3.632, -10.252], [-2.072, 6.572, -10.082], [0.961, 5.554, -10.092], [3.925, 4.624, -10.017], [-2.602, 4.981, -8.453], [2.415, 5.112, -8.43], [-0.036, 5.088, -8.334], [4.926, 4.98, -8.298], [-1.625, 7.554, -8.096], [1.087, 2.518, -7.918], [1.299, 7.557, -7.872], [-1.271, 2.52, -7.84], [2.414, 2.514, -7.156], [-2.952, 5.026, -7.15], [2.096, 5.043, -7.124], [0.419, 5.051, -7.09], [-4.663, 5.024, -7.083], [-0.017, 2.52, -7.042], [-2.448, 2.516, -7.032], [0.226, 7.554, -7.009], [2.458, 3.775, -6.281], [-2.584, 6.283, -6.282], [0.046, 6.297, -6.245], [0.036, 8.806, -6.238], [-2.545, 3.79, -6.234], [2.496, 6.282, -6.226], [0.028, 3.797, -6.221], [0.027, 1.247, -6.213], [3.765, 3.786, -5.401], [-1.266, 6.285, -5.405], [-1.253, 3.811, -5.368], [3.783, 6.261, -5.364], [1.259, 3.755, -5.31], [1.258, 1.283, -5.304], [1.28, 8.781, -5.293], [1.285, 6.321, -5.291], [-1.268, 7.554, -4.492], [-1.262, 5.042, -4.471], [3.773, 5.028, -4.467], [-1.26, 2.518, -4.469], [-3.776, 5.035, -4.441], [1.259, 5.033, -4.439], [1.261, 2.522, -4.424], [1.262, 7.55, -4.415], [0.0, 0.0, -3.561], [0.0, 2.518, -3.561], [-2.518, 2.518, -3.561], [-2.518, 5.036, -3.561], [2.518, 2.518, -3.561], [2.518, 5.036, -3.561], [0.0, 5.036, -3.561], [0.0, 7.553, -3.561], [0.0, 1.259, -2.67], [0.0, 3.777, -2.67], [-2.518, 3.777, -2.67], [-2.518, 6.294, -2.67], [2.518, 3.777, -2.67], [2.518, 6.294, -2.67], [0.0, 6.294, -2.67], [0.0, 8.812, -2.67], [-3.777, 3.777, -1.78], [1.259, 1.259, -1.78], [-1.259, 1.259, -1.78], [-1.259, 3.777, -1.78], [-1.259, 6.294, -1.78], [3.777, 3.777, -1.78], [1.259, 3.777, -1.78], [1.259, 6.294, -1.78], [-3.777, 5.036, -0.89], [1.259, 2.518, -0.89], [-1.259, 2.518, -0.89], [-1.259, 5.036, -0.89], [-1.259, 7.553, -0.89], [3.777, 5.036, -0.89], [1.259, 5.036, -0.89], [1.259, 7.553, -0.89], [-2.518, 2.518, 0.0], [-2.518, 5.036, 0.0], [0.0, 0.0, 0.0], [0.0, 2.518, 0.0], [0.0, 5.036, 0.0], [0.0, 7.553, 0.0], [2.518, 2.518, 0.0], [2.518, 5.036, 0.0], [-2.518, 3.777, 0.89], [-2.518, 6.294, 0.89], [0.0, 1.259, 0.89], [0.0, 3.777, 0.89], [0.0, 6.294, 0.89], [0.0, 8.812, 0.89], [2.518, 3.777, 0.89], [2.518, 6.294, 0.89], [-1.259, 1.259, 1.78], [-1.259, 3.777, 1.78], [-3.777, 3.777, 1.78], [1.259, 1.259, 1.78], [1.259, 3.777, 1.78], [1.259, 6.294, 1.78], [-1.259, 6.294, 1.78], [3.777, 3.777, 1.78], [-1.259, 2.518, 2.67], [-1.259, 5.036, 2.67], [-3.777, 5.036, 2.67], [1.259, 2.518, 2.67], [1.259, 5.036, 2.67], [1.259, 7.553, 2.67], [-1.259, 7.553, 2.67], [3.777, 5.036, 2.67], [0.0, 0.0, 3.561], [0.0, 2.518, 3.561], [-2.518, 2.518, 3.561], [-2.518, 5.036, 3.561], [2.518, 2.518, 3.561], [2.518, 5.036, 3.561], [0.0, 5.036, 3.561], [0.0, 7.553, 3.561], [-2.514, 3.782, 4.45], [0.004, 8.819, 4.449], [2.516, 3.784, 4.449], [-0.0, 3.781, 4.452], [-2.514, 6.287, 4.449], [2.517, 6.289, 4.451], [0.003, 1.253, 4.451], [0.004, 6.288, 4.452], [3.777, 3.786, 5.331], [-3.77, 3.783, 5.341], [3.778, 6.287, 5.337], [1.256, 3.778, 5.343], [-1.258, 3.783, 5.343], [-3.768, 6.287, 5.342], [-1.257, 6.278, 5.339], [1.256, 6.288, 5.347], [-1.252, 7.552, 6.186], [-1.254, 2.519, 6.201], [1.262, 2.514, 6.218], [1.267, 7.555, 6.216], [-3.762, 5.032, 6.253], [3.776, 5.034, 6.248], [1.248, 5.03, 6.254], [-1.251, 5.024, 6.278], [-0.024, 7.572, 7.066], [2.552, 2.538, 7.068], [-0.017, 2.515, 7.088], [-2.489, 2.517, 7.087], [-5.001, 5.037, 7.14], [2.481, 5.039, 7.148], [-2.518, 5.025, 7.182], [0.012, 5.022, 7.193], [2.506, 6.321, 7.999], [0.02, 1.28, 7.992], [0.02, 8.784, 8.0], [-2.504, 6.33, 8.02], [2.505, 3.746, 8.013], [0.001, 6.335, 8.029], [-2.516, 3.716, 8.06], [0.006, 3.706, 8.07], [-1.255, 6.517, 8.793], [3.785, 3.841, 8.804], [3.783, 6.268, 8.82], [1.278, 1.63, 8.862], [1.25, 6.705, 8.87], [1.255, 8.381, 8.901], [1.268, 3.338, 8.928], [-1.26, 3.671, 8.942], [3.777, 5.014, 9.615], [-1.259, 7.591, 9.652], [-1.25, 2.339, 9.693], [-1.261, 4.666, 9.88], [-3.716, 6.183, 10.077], [1.208, 6.25, 10.112], [1.182, 8.703, 10.208], [1.313, 3.688, 10.232], [-3.378, 5.177, 11.798], [0.729, 7.247, 11.866], [-0.291, 4.215, 11.863], [2.649, 3.183, 12.028], [-1.333, 6.228, 12.225], [3.694, 6.212, 12.28], [-0.383, 9.232, 12.304], [-2.277, 3.203, 12.316], [0.632, 2.166, 12.362], [1.711, 5.222, 12.387], [-1.329, 6.204, 14.447], [-0.308, 9.217, 14.512], [-2.348, 3.216, 14.518], [0.694, 2.186, 14.543], [1.667, 5.204, 14.548], [3.703, 6.215, 14.56], [2.692, 3.177, 14.566], [-0.327, 4.211, 14.611], [0.68, 7.224, 14.609], [-3.343, 5.204, 14.612], [-1.334, 6.217, 16.935], [-2.337, 3.195, 16.914], [1.694, 5.208, 16.911], [0.678, 2.186, 16.908], [-0.331, 9.232, 16.91], [3.702, 6.213, 16.899], [2.703, 3.187, 16.874], [-3.342, 5.21, 16.88], [0.675, 7.221, 16.881], [-0.334, 4.203, 16.884], [-3.351, 5.214, 19.247], [0.682, 7.22, 19.241], [-0.327, 4.206, 19.247], [3.706, 6.217, 19.222], [2.695, 3.189, 19.247], [1.692, 5.216, 19.274], [0.676, 2.18, 19.281], [-0.327, 9.243, 19.274], [-1.335, 6.218, 19.257], [-2.338, 3.19, 19.277]]}}], "run_times": ["structure search with the learned potential PET-MAD, 2 runs (228 to 229 atoms): 1,569 to 2,352 s each on 16 vCPUs (AMD EPYC, Intel Xeon).", "r²SCAN relaxation in our DFT code, 2 runs (228 to 229 atoms): 556 to 1,843 s each on 16 vCPUs (AMD EPYC).", "r²SCAN single point in our DFT code, 2 runs (228 to 229 atoms): 512 to 882 s each on 16 vCPUs (AMD EPYC, Intel Xeon)."]}